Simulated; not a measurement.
{"formula": "Cr6GaSi", "space_group": "Pm-3", "property": "magnetocrystalline anisotropy and orbital moments", "method": {"name": "r²SCAN with spin–orbit coupling, in the projected form, by second variation, summed by tetrahedra, without the spins' canting", "program": "dft", "known_error": "On 20 ferromagnetic metals in our tests, given their measured structures and orders, it had the measured easy direction for 16 and the anisotropy constant within a factor of two for 10, but another order can reverse its sign. r²SCAN has no unique form for spins that can tilt. On 60 random magnets with small cells, in the DFT code but with smearing, older PAW data and coarser k-meshes, the spin–orbit part in its multicollinear form, which we trust less, differed from the projected form's by a median of 21%, and had the other sign for 6."}, "notes": ["The anisotropy is for 0 K, and includes the dipolar energy. We haven't tested the orbital moments against measurements.", "The remaining notes are on the crystal's structure and ground state.", "r²SCAN puts the magnetic metals Cr, Fe and Co too low in energy beside many of their compounds, so one that has been made can seem unstable, most of all where that element is among its competing phases.", "r²SCAN can give a metal moments that are too large, or that the real one lacks, and can choose the wrong order."], "caution": "The crystal's structure or ground state is in some doubt; see the notes after the results.", "structure": {"cell": {"a": 4.631}, "sites": [["Cr", "6f", 0.2556, 0, 0.5], ["Ga", "1a", 0, 0, 0], ["Si", "1b", 0.5, 0.5, 0.5]], "relaxed_in": "r²SCAN", "starting_structure": "a calculated one, made by putting other elements into a structure from the Materials Project or the Crystallography Open Database and relaxing it with the learned potential PET-OMat"}, "values": {"anisotropy_constant_MJ_per_m3": -0.029, "anisotropy_energy_meV_per_magnetic_atom": -0.003, "easy_plane_at_right_angles_to": "[111]", "direction_is_clear_of_the_k_point_error": false, "orbital_moments_μB": {"spins along [111]": {"Cr": -0.008}, "spins along [2 −1 −1]": {"Cr": -0.006}}}, "ground_state": {"method": "r²SCAN", "program": "dft", "energy_above_hull_meV_per_atom": 74, "magnetic_order": "antiferromagnetic"}, "notes_on_the_results": {"notes": ["In the calculated order, spins are opposed in all of the Cr–Cr pairs at 2.26 Å and in all at 2.37 Å. The real crystal's pattern can be another.", "Spin–orbit coupling is added to the collinear state by second variation. In r²SCAN the spin moments within atomic spheres are Cr ±1.90 μB.", "The spins come out lying in the plane at right angles to [111]. Along [111] they cost 0.0030 meV per magnetic atom more, so K = −0.0286 MJ/m³, to within about 0.0350 from the k-points and how they are summed. K is too near its error, so which direction is easier isn't settled. The order has less symmetry than the crystal, and these directions are for one of its domains.", "In meV per magnetic atom, the energy along [2 −1 −1] less that along [111] is made of −0.0128 from spin–orbit coupling in second variation with smearing, −0.0005 from removing the smearing and +0.0103 from the dipolar fields between the atoms (without a sample's shape). Half the change in each element's spin–orbit energy is Cr −0.0166, Ga +0.0031, Si +0.0006. That splits what two elements cause together equally between them, and would add up to the first part if second order were exact.", "Orbital moments are means over a site's atoms, projected on orthogonalised (Löwdin) atomic orbitals, in second variation, and positive where parallel to the atom's spin.", "The dipolar part is summed over the spin density of the run without spin–orbit coupling. It leaves out each atom's field on itself, taking an atom to be all the points that lie nearest to it. With touching spheres as the atoms, it would be +0.0090 meV per magnetic atom, in place of +0.0103.", "In its projected form, r²SCAN sees the spin density only along the direction that is being tested, so a tilt of the spins away from that direction has no exchange field. Symmetry lets the spins cant when they lie along some of these directions. The projected form leaves out the energy of that canting, which can exceed the whole anisotropy, and reverse its sign.", "The finest k-mesh has 3,456 points. The directions' energies are summed on it by tetrahedra, which have no smearing but converge more slowly with the k-mesh. The density, the spin and orbital moments and the elements' shares have a Gaussian smearing of 0.1 eV. The PAW data and the cutoff, of 528 eV, are the defaults of the DFT code.", "The remaining notes are on the crystal's structure and ground state.", "In its magnetic order, a distortion strains the crystal by up to 1.0%, which is averaged out in the structure that is given."]}, "run_times": {"this_property": ["r²SCAN single point (8 atoms, 432 k-points, spin-polarised): 19 s on 4 vCPUs (Intel Xeon).", "NumPy and SciPy, dipolar sum over the spin density: 2 s on 4 vCPUs (Intel Xeon).", "r²SCAN single point with force-theorem magnetic anisotropy, continued from the converged state (8 atoms, 432 k-points, 3,456-point k-mesh for the non-self-consistent bands, spin-polarised): 3.9 min on 4 vCPUs (Intel Xeon).", "Together these used 17 vCPU-minutes."]}}